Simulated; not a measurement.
{"formula": "Ca2MgPt2", "space_group": "Immm", "property": "surface energy and work function", "of": {"face": "(0 1 1)", "termination": "Ca, with Pt at 0.16 Å beneath it as cut"}, "method": {"name": "r²SCAN on a slab", "program": "dft", "known_error": "In our r²SCAN tests, work functions were 0.2 eV too low on average and up to 0.7 (37 faces of 16 crystals), and five elements' mean surface energies within 21% of measurement; compounds' are untested."}, "notes": ["The surface stress is rough: in our test on one face of a metal, it went from 0.8 to 1.9 N/m with the mesh and the thickness.", "The slab is bare and stoichiometric. A learned potential (PET-OMat) chose its cut and starting positions, from which r²SCAN relaxed it. A reconstruction may have been missed, and no other thickness was tried.", "The values leave out spin–orbit coupling."], "structure": {"cell": {"a": 4.3, "b": 5.833, "c": 8.762}, "sites": [["Ca", "4i", 0, 0, 0.3], ["Mg", "2b", 0, 0.5, 0.5], ["Pt", "4g", 0, 0.2677, 0]], "relaxed_in": "r²SCAN", "starting_structure": "a calculated one from the Materials Project", "slab": {"atoms": 15, "thickness_A": 14.6, "surface_cell": {"a": 4.3, "b": 5.69, "gamma": 67.8}}}, "values": {"surface_energy_J_per_m2": 1.03, "work_function_eV": 3.02, "tensile_surface_stress_averaged_over_directions_N_per_m": 0.8, "outer_atoms_move_out_from_slab_middle_A": {"Ca": 0.1}}, "ground_state": {"method": "r²SCAN", "program": "dft", "energy_above_hull_meV_per_atom": 0, "magnetic_order": "none"}, "notes_on_the_results": {"notes": ["The cut breaks 17.7 Ca–Pt (3.09 Å), 13.3 Ca–Ca (3.50 to 3.73 Å), 8.8 Ca–Mg (3.40 Å) and 4.4 Pt–Pt (2.71 Å) bonds per nm², for the two new faces together.", "Another cut of this face gives 1.04 J/m²."]}, "run_times": {"this_property": ["The learned potential PET-OMat, first guess at the structure, which DFT may not use (5 atoms): 11 s on 4 vCPUs (Intel Xeon).", "The learned potential PET-OMat, screening and relaxations of candidate slabs, 3 runs (at most 112 atoms): from 25 s (1 face) to 96 s (12 faces) on 16 vCPUs, summing to 2.5 min.", "r²SCAN relaxation in a fixed cell, 5 runs (cell with vacuum): from 20 s (20 atoms, 63 k-points, 4 steps) to 59 s (40 atoms, 28 k-points, 4 steps) on 16 vCPUs (AMD EPYC), summing to 3.2 min.", "r²SCAN single point, 8 runs: from 24 s (10 atoms, 1,020 k-points) to 71 s (40 atoms, 60 k-points, cell with vacuum) on 16 vCPUs (AMD EPYC), summing to 5.2 min.", "r²SCAN single point, 2 runs (5 atoms): 30 s (1,700 k-points) and 57 s (1,950 k-points) on 4 vCPUs (AMD EPYC).", "Together these used 3.0 vCPU-hours.", "These runs were for 5 cuts of its faces together."]}}